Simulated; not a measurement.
{"formula": "HoAsO4", "space_group": "I4_1/amd", "property": "band gap under pressure", "method": {"name": "r²SCAN, from cells of slightly less and more volume with the shape and atoms relaxed, at 0 K", "program": "our DFT code", "known_error": "In our tests of r²SCAN on nine mostly stiff crystals without moments, the gap's dE/d ln V was on average 1.0 eV from the measured one and its dE/dP 7 meV per GPa, though a soft crystal's error per GPa can be many times that; none of those tests used our PAW files with 4f in the core."}, "notes": ["With 4f held in the core, the band edges are those of the other electrons, and the real crystal may have a 4f level between them.", "The remaining notes are on the crystal's structure and ground state.", "Ho is calculated as trivalent, with its 4f electrons held in the core, so their moment and levels are left out. Its PAW file is pslibrary's, regenerated with an added f projector that was set by agreement with VASP.", "The gap in r²SCAN is usually too narrow, but the 4f levels that are left out, above all Pr's and Tb's, can really lie inside a wide gap, and make the real one narrower still."], "caution": "The crystal's structure or ground state is in some doubt; see the notes after the results.", "values": {"gap_slope_with_pressure_meV_per_GPa": 40.6, "gap_slope_with_log_volume_eV": -5.92, "least_direct_gap_slope_with_log_volume_eV": -5.92, "hydrostatic_bulk_modulus_GPa": 146}, "structure": {"origin_choice": 2, "cell": {"a": 7.027, "c": 6.264}, "sites": [["Ho", "4a", 0, 0.75, 0.125], ["As", "4b", 0, 0.25, 0.375], ["O", "16h", 0, 0.068, 0.1995]], "relaxed_in": "r²SCAN", "starting_structure": "a calculated one from the Materials Project"}, "ground_state": {"method": "r²SCAN", "program": "our DFT code", "energy_above_hull_meV_per_atom": 0, "band_gap_eV": 4.82, "magnetic_order_without_4f_moments": "none"}, "notes_on_the_results": {"notes": ["With 2% less and more volume (steps of 0.02 in ln V), and the shape and atoms relaxed, the pressure changes by +3.08 and −2.75 GPa, which is a bulk modulus of 146 GPa. Each 1% of volume changes a by 0.41% and c by 0.19%.", "The r²SCAN gap changes by +120 meV when squeezed and by −117 meV when stretched, so dE/d ln V is −5.92 eV and dE/dP is 40.6 meV per GPa.", "The gap stays direct, so the least direct gap has nearly the same slope.", "The remaining notes are on the crystal's structure and ground state.", "Only estimates put some other structures of this formula higher, so one may still be lower. They rest partly on a stored DFT result in our DFT code's r²SCAN+rVV10, shifted by a fit to the scale of our DFT code's r²SCAN, and partly on a structure that a learned potential relaxed, and DFT didn't."]}, "run_times": {"this_property": ["Our DFT code, r²SCAN relaxation in a fixed cell, 5 runs (12 atoms, 256 k-points): from 6 s (1 step) to 10 s (3 steps) on 16 vCPUs (AMD EPYC), summing to 40 s.", "Our DFT code, r²SCAN single point with band energies, 3 runs (12 atoms, 4×4×4 k-mesh, bands at 38 k-points): 9 to 12 s each on 4 vCPUs (AMD EPYC), summing to 33 s.", "Together these used 13 vCPU-minutes."]}}